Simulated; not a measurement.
{"material": "amorphous SiO₂/largely crystalline HfO₂ with an oxide layer of 50% Be and 50% La, at 3.6×10¹⁴ cations/cm²", "family": "thinner and thicker dipole layers between amorphous silica and largely crystalline hafnia", "design": {"dopant": "La", "codopant": "Be", "share": 50, "cations": 4}, "added_cations_1e14_per_cm2": {"Be": 1.81, "La": 1.81}, "method": "Learned potentials made this structure. NEP89 quenched the two films, and PET-MAD relaxed them, and then, with every mass set to 25 u, melted the middle of the stack at 5000 K, held it at 3200 K for 4.5 ps, cooled it to 1400 K in 9 ps and then to 100 K, and relaxed it. r²SCAN at 500 eV (PAW, Γ point, dipole correction) then relaxed it for up to 12 steps, towards 0.12 eV/Å. Atoms tagged 0 stayed where the potentials put them, and those tagged 2 moved as one body. The undoped stacks' and crystalline oxides' values were calculated beforehand in the DFT code, with the same PAW files. A threshold shift is the vacuum step of a blank, which is the same stack with a layer of HfO₂, less this stack's. The blank's layer has as many cations as this one. What HSE06 adds to the blank is taken from a blank with eight. No cell was tested for whether bonds still join the silica to the hafnia.", "check_against_measurements": "At this dose the method failed its check. With La, Al and Y, mean shifts from the blank were 0.165 V off, where predicting no shift gives 0.166, though the three came out in the measured order. From the stack with no layer, which wasn't the check's zero, they were 0.05 V off. The measured values were interpolated or scaled from other doses, and the other elements and quantities are unchecked at this one. No measured shift was compared for Be. Measured with La alone, in other stacks: −55 mV for each 10¹⁴/cm² (Suarez-Segovia et al., IEEE Electron Device Letters), and −0.35 V from a cap of unknown dose (Sato et al., VLSI Symposium 2008).", "limits": "There is no silicon channel, gate metal or fixed charge, and the layer was put at the interface by hand. The potentials have no explicit long-range electrostatics. PET-MAD's energies favour large dipoles more than r²SCAN's do, so it probably exaggerates differences between layers. The slab's free faces can set its gap. The melt's height is fixed by an assumed volume for each oxide, which the added thickness mostly repeats.", "note": "This is one small glass. Its step scatters from glass to glass by 0.6 to 1.2 V, depending on the layer, so only the mean of many is a prediction. A state's shares are as the DFT code divides it among the atoms, and another division would give other shares.", "zero_of_the_shifts": "The blank only adds HfO₂ to HfO₂, which should shift nothing, yet its vacuum step lies 0.21 ± 0.05 V from that of the stack with no layer, for an unknown cause. So the zero of these shifts is unsure by about that much, and those from the blank were mostly more negative than the measured ones.", "threshold_shift_of_all_cells_V": {"mean": -0.301, "standard_error": 0.077, "cells": 127, "mean_from_the_stack_with_no_layer": -0.089}, "r2SCAN": {"vacuum_step_hafnia_less_silica_eV": -0.936, "slab_gap_eV": 3.915, "highest_filled_state_shares": {"Si": 0.0, "O": 0.94, "Hf": 0.05, "Be": 0.0, "La": 0.0}, "lowest_empty_state_shares": {"Si": 0.01, "O": 0.42, "Hf": 0.51, "Be": 0.0, "La": 0.06}, "threshold_shift_V": -1.003, "largest_force_left_eV_per_angstrom": 0.445, "dopants": {"Be": {"effective_coordination_number": 2.35, "oxygen_bond_angstrom": 1.54, "share_of_its_oxygens_on_Si": 1.0, "share_of_its_oxygens_on_Hf": 0.0}, "La": {"effective_coordination_number": 4.49, "oxygen_bond_angstrom": 2.406, "share_of_its_oxygens_on_Si": 0.4, "share_of_its_oxygens_on_Hf": 1.0}}, "Si_O_Si_bridges": 38, "oxygens_on_one_Si": 20, "O_O_bonds": 0}, "structure_from_the_learned_potentials": {"cell_angstrom": [10.5, 10.5, 28.0], "elements": "Si O O Si O O O O O O O O O O Si O O O O Si O Si O Si O O O Si O O Si O Si Si O O O O O Si O O Si Si Si Si Si O O O O O O Si Si O O O Si Si Si Si O O O O O O Si Si O O O O O Hf O O Hf Hf O O O Hf Hf O Hf O Hf O O Hf O O O O O O O O O O Hf Hf O Hf O Hf Hf Hf O O Hf O O O O O O O O Hf O O O O O O Hf O O Hf O Hf Hf O Hf O Hf Hf Hf O O O Be O O La La Be O O O", "tags": "011000001100101101111111010100100110011011101011111001101100001100000110122221121212221222111222221221211121111121112211121121211222111122212122111111111", "positions_angstrom": [[5.218, 5.362, 8.18], [0.588, 7.871, 15.008], [7.545, 1.276, 11.057], [4.324, 3.213, 6.291], [1.137, 1.319, 6.107], [6.629, 0.207, 6.309], [0.399, 10.289, 8.261], [4.559, 6.758, 7.621], [0.577, 3.912, 10.302], [7.532, 9.779, 15.249], [2.836, 3.386, 5.649], [2.194, 7.564, 6.837], [0.611, 8.315, 10.344], [7.838, 1.337, 8.426], [1.883, 3.259, 9.575], [7.805, 6.674, 9.39], [4.456, 1.588, 6.42], [8.998, 9.73, 9.72], [9.24, 2.951, 12.258], [10.278, 1.651, 15.781], [5.394, 5.272, 9.767], [4.639, 9.606, 9.6], [2.337, 1.937, 10.409], [3.997, 3.313, 17.783], [0.028, 6.51, 5.688], [1.367, 7.212, 12.598], [10.154, 7.907, 7.842], [1.511, 6.782, 14.151], [5.563, 3.87, 5.415], [4.366, 4.037, 7.714], [1.603, 4.081, 15.179], [4.326, 9.26, 6.468], [7.028, 4.199, 6.117], [7.744, 2.197, 12.429], [8.478, 4.36, 10.294], [3.38, 8.829, 8.833], [7.637, 2.713, 6.325], [5.701, 8.515, 10.087], [3.681, 1.678, 12.806], [1.472, 2.885, 6.385], [4.28, 4.861, 12.122], [9.678, 8.678, 12.646], [8.293, 5.915, 10.784], [0.607, 7.782, 6.519], [9.665, 3.277, 10.701], [0.201, 0.11, 6.64], [0.08, 7.68, 11.751], [6.786, 3.477, 12.846], [2.021, 10.113, 16.656], [10.296, 0.247, 15.012], [7.108, 6.498, 11.696], [1.792, 2.91, 7.977], [9.182, 0.542, 6.328], [4.355, 4.309, 10.643], [8.505, 0.804, 9.804], [9.522, 5.233, 7.738], [4.122, 0.038, 10.815], [2.953, 4.449, 9.846], [10.381, 8.952, 9.074], [7.81, 1.194, 6.825], [5.103, 0.162, 6.861], [3.623, 8.076, 7.407], [9.749, 1.85, 9.945], [9.721, 6.334, 11.418], [5.194, 0.178, 8.469], [0.514, 9.245, 5.804], [6.644, 5.122, 7.412], [0.252, 3.848, 5.912], [9.777, 5.136, 6.151], [3.731, 1.563, 11.202], [0.855, 2.623, 15.042], [8.309, 4.967, 5.429], [5.323, 0.183, 16.391], [5.482, 8.446, 20.76], [5.483, 5.727, 20.576], [1.985, 6.981, 22.158], [1.984, 5.728, 20.576], [5.213, 2.46, 18.348], [9.068, 5.754, 18.472], [5.48, 1.726, 22.149], [8.79, 2.365, 15.753], [3.73, 0.433, 22.514], [7.439, 1.392, 17.626], [7.231, 9.564, 21.046], [0.232, 4.319, 21.064], [1.979, 3.201, 20.767], [0.825, 8.497, 17.15], [7.228, 2.873, 22.584], [8.978, 1.726, 22.152], [8.981, 3.204, 20.771], [1.695, 4.58, 16.699], [1.894, 5.648, 18.38], [7.667, 4.179, 18.96], [7.231, 8.128, 22.58], [1.975, 0.478, 20.563], [8.986, 5.732, 20.582], [8.978, 0.479, 20.563], [1.984, 8.448, 20.76], [9.365, 8.78, 16.801], [0.229, 2.873, 22.585], [5.48, 0.475, 20.562], [5.441, 2.338, 14.951], [3.731, 4.316, 21.056], [1.932, 0.616, 18.357], [0.089, 4.35, 18.946], [5.592, 7.311, 18.904], [3.733, 8.13, 22.579], [6.97, 1.21, 15.519], [7.384, 8.453, 16.739], [4.928, 3.953, 13.75], [8.893, 4.66, 16.774], [8.136, 7.31, 15.118], [5.482, 6.98, 22.159], [3.046, 3.703, 14.571], [0.229, 6.911, 18.4], [3.283, 4.128, 18.986], [7.228, 0.431, 22.519], [3.735, 5.684, 22.531], [5.74, 5.447, 14.746], [3.917, 6.511, 18.502], [3.732, 10.121, 18.894], [3.732, 9.564, 21.042], [2.971, 2.121, 17.248], [7.416, 6.854, 18.214], [7.232, 5.685, 22.536], [3.066, 6.689, 14.526], [8.982, 8.451, 20.768], [0.621, 9.662, 18.843], [8.783, 2.876, 17.884], [5.482, 3.2, 20.764], [0.24, 5.685, 22.539], [1.978, 1.726, 22.151], [0.059, 1.684, 17.423], [5.536, 0.532, 18.335], [4.122, 6.324, 16.186], [5.469, 7.667, 16.79], [0.233, 9.566, 21.044], [0.227, 0.431, 22.519], [8.984, 6.983, 22.164], [9.362, 9.02, 14.568], [7.231, 4.318, 21.061], [2.297, 7.128, 16.953], [3.729, 2.874, 22.58], [0.236, 8.129, 22.578], [6.539, 7.347, 10.469], [0.811, 5.275, 14.352], [6.678, 9.266, 18.677], [8.052, 5.186, 14.526], [3.384, 1.141, 15.043], [8.213, 5.727, 8.26], [4.461, 4.455, 16.75], [7.701, 1.167, 13.634], [4.777, 2.727, 10.647]]}, "structure_after_r2SCAN": {"cell_angstrom": [10.5, 10.5, 28.0], "elements": "Si O O Si O O O O O O O O O O Si O O O O Si O Si O Si O O O Si O O Si O Si Si O O O O O Si O O Si Si Si Si Si O O O O O O Si Si O O O Si Si Si Si O O O O O O Si Si O O O O O Hf O O Hf Hf O O O Hf Hf O Hf O Hf O O Hf O O O O O O O O O O Hf Hf O Hf O Hf Hf Hf O O Hf O O O O O O O O Hf O O O O O O Hf O O Hf O Hf Hf O Hf O Hf Hf Hf O O O Be O O La La Be O O O", "tags": "011000001100101101111111010100100110011011101011111001101100001100000110122221121212221222111222221221211121111121112211121121211222111122212122111111111", "positions_angstrom": [[5.218, 5.362, 8.18], [0.882, 7.652, 14.963], [7.624, 1.11, 11.064], [4.324, 3.213, 6.291], [1.137, 1.319, 6.107], [6.629, 0.207, 6.309], [0.399, 10.289, 8.261], [4.559, 6.758, 7.621], [0.635, 3.838, 10.323], [7.812, 9.494, 15.361], [2.836, 3.386, 5.649], [2.194, 7.564, 6.837], [0.66, 8.311, 10.317], [7.838, 1.337, 8.426], [1.943, 3.226, 9.579], [7.831, 6.616, 9.375], [4.456, 1.588, 6.42], [8.988, 9.672, 9.685], [9.394, 2.75, 12.26], [10.541, 1.404, 15.755], [5.426, 5.297, 9.757], [4.674, 9.57, 9.584], [2.446, 1.912, 10.415], [4.254, 3.054, 17.777], [0.028, 6.51, 5.688], [1.492, 7.001, 12.491], [10.154, 7.907, 7.842], [1.753, 6.581, 14.037], [5.563, 3.87, 5.415], [4.366, 4.037, 7.714], [1.829, 3.872, 15.222], [4.326, 9.26, 6.468], [7.028, 4.199, 6.117], [7.935, 1.941, 12.45], [8.525, 4.276, 10.374], [3.38, 8.829, 8.833], [7.637, 2.713, 6.325], [5.736, 8.461, 10.03], [3.978, 1.754, 12.756], [1.472, 2.885, 6.385], [4.399, 4.705, 12.128], [9.855, 8.526, 12.669], [8.34, 5.858, 10.767], [0.607, 7.782, 6.519], [9.727, 3.192, 10.71], [0.201, 0.11, 6.64], [0.205, 7.565, 11.698], [6.958, 3.195, 12.815], [2.313, 9.826, 16.641], [10.553, -0.006, 14.996], [7.166, 6.465, 11.671], [1.792, 2.91, 7.977], [9.182, 0.542, 6.328], [4.435, 4.277, 10.614], [8.54, 0.753, 9.762], [9.522, 5.233, 7.738], [4.213, 0.009, 10.824], [3.01, 4.417, 9.856], [10.381, 8.952, 9.074], [7.81, 1.194, 6.825], [5.103, 0.162, 6.861], [3.623, 8.076, 7.407], [9.782, 1.796, 9.893], [9.799, 6.274, 11.315], [5.194, 0.178, 8.469], [0.514, 9.245, 5.804], [6.644, 5.122, 7.412], [0.252, 3.848, 5.912], [9.777, 5.136, 6.151], [3.882, 1.562, 11.143], [1.108, 2.397, 15.01], [8.309, 4.967, 5.429], [5.533, -0.104, 16.396], [5.743, 8.081, 20.765], [5.744, 5.362, 20.58], [2.246, 6.616, 22.162], [2.245, 5.362, 20.58], [5.47, 2.175, 18.279], [9.393, 5.442, 18.496], [5.741, 1.361, 22.154], [9.036, 2.087, 15.746], [3.991, 0.068, 22.518], [7.698, 1.082, 17.633], [7.492, 9.198, 21.051], [0.493, 3.953, 21.068], [2.24, 2.836, 20.772], [1.172, 8.142, 17.113], [7.489, 2.508, 22.588], [9.24, 1.361, 22.156], [9.242, 2.839, 20.775], [1.838, 4.308, 16.748], [2.303, 5.409, 18.375], [7.919, 3.856, 18.969], [7.492, 7.762, 22.584], [2.236, 0.112, 20.567], [9.247, 5.367, 20.586], [9.239, 0.114, 20.567], [2.245, 8.083, 20.764], [9.678, 8.4, 16.806], [0.49, 2.507, 22.59], [5.741, 0.11, 20.566], [5.666, 2.05, 14.964], [3.992, 3.951, 21.061], [2.181, 0.3, 18.368], [0.271, 3.943, 18.958], [5.805, 6.954, 18.908], [3.994, 7.764, 22.583], [7.215, 0.91, 15.547], [7.685, 8.072, 16.787], [5.074, 3.529, 13.588], [9.126, 4.366, 16.79], [8.383, 6.996, 15.11], [5.743, 6.614, 22.163], [3.33, 3.613, 14.686], [0.584, 6.566, 18.368], [3.564, 3.822, 19.02], [7.489, 0.066, 22.523], [3.996, 5.319, 22.535], [5.928, 5.065, 14.657], [3.995, 6.516, 18.92], [3.98, 9.88, 18.886], [3.994, 9.199, 21.047], [3.21, 1.882, 17.224], [7.74, 6.544, 18.268], [7.494, 5.319, 22.541], [3.318, 6.619, 14.335], [9.244, 8.085, 20.773], [0.924, 9.313, 18.807], [9.067, 2.588, 17.906], [5.743, 2.835, 20.769], [0.501, 5.32, 22.544], [2.239, 1.361, 22.155], [0.336, 1.381, 17.387], [5.794, 0.226, 18.345], [4.47, 6.004, 15.857], [5.735, 7.22, 16.79], [0.494, 9.201, 21.049], [0.488, 0.066, 22.524], [9.246, 6.618, 22.169], [9.606, 8.766, 14.608], [7.492, 3.953, 21.066], [2.726, 6.802, 16.888], [3.99, 2.508, 22.584], [0.498, 7.764, 22.582], [6.58, 7.297, 10.448], [1.109, 5.069, 14.322], [6.879, 8.923, 18.657], [8.254, 4.842, 14.594], [3.634, 0.838, 15.14], [8.2, 5.72, 8.218], [4.647, 4.358, 16.909], [7.924, 0.899, 13.645], [4.894, 2.703, 10.502]]}, "run_times": ["melt and quench of 2 cells with the learned potential PET-MAD, 64 runs (153 atoms): 1,815 to 4,744 s each on 4 vCPUs (AMD EPYC, Intel Xeon).", "r²SCAN relaxation, 127 runs (153 atoms): 96 to 649 s each on 16 vCPUs (AMD EPYC, Intel Xeon).", "HSE06 single point, 4 runs (153 atoms): 370 to 755 s each on 16 vCPUs (AMD EPYC, Intel Xeon)."]}